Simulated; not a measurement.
{"formula": "Ta2Ni3S8", "space_group": "Pbam", "property": "point defect", "of": {"defect": "Tm on Ni's site", "site": ["Ni", "4g", 0.1484, 0.2681, 0]}, "method": {"name": "HSE06 supercell at one k-point, with the atoms held where r²SCAN left them after a search in PBEsol, and corrected for its size, with the 4f electrons of Tm held in the core, as many as Tm³⁺ has", "program": "VASP 6.6.1, with our DFT code for the band gap and the permittivities, and pydefect 0.10.1 for the correction", "known_error": "This sort of defect wasn't checked systematically, but donors' levels deeper than 0.1 eV were 0.3 eV from measured ones on average, and anion vacancies' 0.5 eV; any level at which the 4f shell of Tm gains or loses an electron is missing, and so is any charge that needs one."}, "notes": ["Charges from +1 to −1 were calculated, in a supercell of 78 atoms whose images lie 10.0 Å apart. There, at one mean-value k-point, away from Γ, VASP relaxed twelve defect structures with PBEsol, and then, with r²SCAN, the best at each charge that the defect held. A relaxation stops, often at its first step in the second functional, once it is predicted to gain under 4 meV more in the first or 8 meV in the second, and that gain is counted. One that runs out of steps may have up to 50 meV left. The size correction (after Kumagai and Oba) uses a static permittivity of 12.1 to 17.7 by axis. Of two sites it is on the one that is lowest at a charge of +1, by 0.62 eV in PBEsol. Its other charges were started only there, and on another site its levels may differ.", "VASP then ran HSE06 on three of the defect's structures and on the perfect cell, with the atoms held. Those are the states that were stable in r²SCAN or might become so, and the hybrid hasn't tested any other charge. The valence-band top is the perfect cell's highest level, moved by r²SCAN's step from its k-point to the true top, and the gap of 1.1 eV is HSE06's by our DFT code. These values leave out spin–orbit coupling, which hardly changes the ground state's gap.", "Only the nearest neighbours are listed, so longer bonds may be left out."], "caution": "Some of these results are doubtful; see the notes after them.", "structure": {"cell": {"a": 10.36, "b": 14.264, "c": 3.327}, "sites": [["Ni", "2a", 0, 0, 0], ["Ni", "4g", 0.1484, 0.2681, 0], ["Ta", "4h", 0.1888, 0.8742, 0.5], ["S", "4g", 0.015, 0.8455, 0], ["S", "4g", 0.2122, -0.0002, 0], ["S", "4h", 0.0788, 0.3604, 0.5], ["S", "4h", 0.2321, 0.7086, 0.5]], "relaxed_in": "r²SCAN", "starting_structure": "a measured one from the Crystallography Open Database"}, "values": {"host_band_gap_eV": 1.09, "stable_charges": [1, 0], "further_charges_may_be_stable": true, "transition_levels": [{"charges": "+1/0", "above_valence_band_eV": 0.96, "below_conduction_band_eV": 0.13}]}, "ground_state": {"method": "r²SCAN", "program": "our DFT code", "energy_above_hull_meV_per_atom": 0, "magnetic_order": "none"}, "notes_on_the_results": {"notes": ["As the Fermi level rises through the gap, the defect's charge goes from +1 to 0. (+1/0) lies 0.96 eV above the valence-band top and 0.13 eV below the conduction-band bottom. No negative state was found to be stable in the gap (though the crossing (0/−1) lies only 0.37 eV inside the conduction band).", "Counting from the valence-band top, the study from r²SCAN's energies, in the same gap, has (+1/0) at 1.07 eV.", "At a charge of +1, it has 5 S at 2.52 to 2.82 Å, where Ni had 5 S at 2.24 to 2.34 Å, and lies 1.2 Å off the site, and 2 S atoms have moved 0.7 Å away from the defect's site. At a charge of 0, with one unpaired electron and 72% of the atoms' spin on two Ta and one Tm, it has 5 S at 2.53 to 2.70 Å, where Ni had 5 S at 2.24 to 2.34 Å, and lies 0.9 Å off the site, and 2 S atoms have moved 0.7 Å away from the defect's site.", "The 4f electrons of Tm are held in the core, so any band edge, level or trapping that they would bring is left out. At a charge of −1 the extra electrons spread widely from each of the search's usual starting structures that settled in PBEsol, whose conduction band lies too low. So four distorted starting structures were relaxed again at a k-point where that band lies 0.37 eV higher. None gave a settled structure with those electrons localised in the gap. A DX centre isn't ruled out.", "The remaining notes are on the crystal's structure and ground state.", "At its size, the gap in r²SCAN is typically 20 to 40% too narrow, by our tests, and can be under half the real one."]}, "run_times": {"this_property": ["Our DFT code, HSE06 single point with band energies (26 atoms, 32 k-points, bands at 6 k-points): 5.5 min on 32 vCPUs (AMD EPYC).", "Our DFT code, HSE06 single point (26 atoms, 32 k-points): 3.2 min on 32 vCPUs (AMD EPYC).", "Our DFT code, r²SCAN single point with band energies (26 atoms, 40 k-points, bands at 4 k-points): 34 s on 4 vCPUs (AMD EPYC).", "Our DFT code, r²SCAN DFPT Γ-point phonons, permittivity and Born charges with their ground state (26 atoms, 60 k-points, 144-point k-mesh for the density and further k-points of its own for the field's response): 17 s on one H100 GPU.", "pydefect, finite-size charge corrections, 17 runs: 2 to 6 s each on 4 vCPUs, summing to 47 s.", "Its runs, timed or not, include those on the perfect crystal, and the semilocal search for the defect's structures."]}}